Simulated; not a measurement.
{"series": "recombinative desorption, as the reaction changes (crystal: Ge; face: (001)-2×1; cover of the other sites: H; site: neighbouring atoms of two dimers in one row; a guest atom: with one Sb atom as the first atom's partner in its dimer)", "what_changes": "the reaction", "about": "These values are gathered from the members' own records, and the series may have further members that aren't given here. A pair of members is compared in the methods that have both. The methods disagree on it if two put it in opposite orders, each by more than any stated margin, and it's otherwise too close to tell if one is within that margin. Signs are counted likewise. A percentage is null where the mean size is within the margin. Agreement between methods doesn't show that they're right.", "quantities": [{"quantity": "the largest rise on the whole way from the reactants to the products, any desorption included, in eV", "methods_and_checks": ["Plane-wave PAW DFT on slabs in the DFT code, with no zero-point terms. A learned potential proposed the structures, r²SCAN+rVV10 converged them, and any other method is a single point on those. This sort of step missed our check against measurements. Against 6 measured barriers to the desorption of H₂ from Si, Ge and diamond, and of HCl and HBr from Ge, with zero-point terms added and the lowest of our mechanisms for each, r²SCAN+rVV10 was off by 0.33 eV on average (15% of their mean size), and too high in 4. On the same structures the error was 0.34 eV (15%) in HSE06-D3(BJ), 0.43 eV (19%) in rev-vdW-DF2, 0.49 eV (21%) in RPBE. Of 8 differences over 0.3 eV between those cases, r²SCAN+rVV10 had the right sign in 8, and was off by 0.63 eV (39%) on average. Most of the references rest on desorption peaks with an assumed prefactor, and are uncertain by about 15%. The largest misses, on diamond, are each for one mechanism. RPBE has no dispersion term, so can put a state that dispersion binds, as it does a large adsorbed molecule, far too high. The methods' agreement is therefore also counted without it."], "members": [{"member": "Cl* + H* → HCl(g), at neighbouring atoms of two dimers in one row (Ge–Cl and Ge–H)", "note": "No saddle was found.", "r²SCAN+rVV10": 2.33, "HSE06-D3(BJ)": 2.31, "rev-vdW-DF2": 1.88, "RPBE": 1.6}, {"member": "H* + H* → H₂(g), at neighbouring atoms of two dimers in one row (Ge–H and Ge–H)", "r²SCAN+rVV10": 1.66, "HSE06-D3(BJ)": 1.72, "rev-vdW-DF2": 1.34, "RPBE": 1.41}], "agreement": {"margin": 0.03, "all methods but RPBE": {"on_each_member's_sign": {"agree": 2, "disagree": 0}, "on_each_pair's_order": {"agree": 1, "disagree": 0}}, "all methods": {"on_each_member's_sign": {"agree": 2, "disagree": 0}, "on_each_pair's_order": {"agree": 1, "disagree": 0}}, "HSE06-D3(BJ) against r²SCAN+rVV10": {"on_each_member's_sign": {"agree": 2, "disagree": 0}, "on_each_pair's_order": {"agree": 1, "disagree": 0}, "mean_difference": 0.02, "mean_absolute_difference_as_percent_of_the_mean_size": 2.0, "mean_absolute_difference_in_changes_between_members_as_percent_of_their_mean_size": 11.9}, "rev-vdW-DF2 against r²SCAN+rVV10": {"on_each_member's_sign": {"agree": 2, "disagree": 0}, "on_each_pair's_order": {"agree": 1, "disagree": 0}, "mean_difference": -0.385, "mean_absolute_difference_as_percent_of_the_mean_size": 19.3, "mean_absolute_difference_in_changes_between_members_as_percent_of_their_mean_size": 19.4}, "RPBE against r²SCAN+rVV10": {"on_each_member's_sign": {"agree": 2, "disagree": 0}, "on_each_pair's_order": {"agree": 1, "disagree": 0}, "mean_difference": -0.49, "mean_absolute_difference_as_percent_of_the_mean_size": 24.6, "mean_absolute_difference_in_changes_between_members_as_percent_of_their_mean_size": 71.6}}}, {"quantity": "the reaction energy, in eV", "methods_and_checks": ["Plane-wave PAW DFT on slabs in the DFT code, with no zero-point terms. A learned potential proposed the structures, r²SCAN+rVV10 converged them, and any other method is a single point on those. This sort of step missed our check against measurements. Against 6 measured barriers to the desorption of H₂ from Si, Ge and diamond, and of HCl and HBr from Ge, with zero-point terms added and the lowest of our mechanisms for each, r²SCAN+rVV10 was off by 0.33 eV on average (15% of their mean size), and too high in 4. On the same structures the error was 0.34 eV (15%) in HSE06-D3(BJ), 0.43 eV (19%) in rev-vdW-DF2, 0.49 eV (21%) in RPBE. Of 8 differences over 0.3 eV between those cases, r²SCAN+rVV10 had the right sign in 8, and was off by 0.63 eV (39%) on average. Most of the references rest on desorption peaks with an assumed prefactor, and are uncertain by about 15%. The largest misses, on diamond, are each for one mechanism. RPBE has no dispersion term, so can put a state that dispersion binds, as it does a large adsorbed molecule, far too high. The methods' agreement is therefore also counted without it."], "members": [{"member": "Cl* + H* → HCl(g), at neighbouring atoms of two dimers in one row (Ge–Cl and Ge–H)", "r²SCAN+rVV10": 2.33, "HSE06-D3(BJ)": 2.31, "rev-vdW-DF2": 1.88, "RPBE": 1.6}, {"member": "H* + H* → H₂(g), at neighbouring atoms of two dimers in one row (Ge–H and Ge–H)", "r²SCAN+rVV10": 1.59, "HSE06-D3(BJ)": 1.6, "rev-vdW-DF2": 1.12, "RPBE": 1.01}], "agreement": {"margin": 0.03, "all methods but RPBE": {"on_each_member's_sign": {"agree": 2, "disagree": 0}, "on_each_pair's_order": {"agree": 1, "disagree": 0}}, "all methods": {"on_each_member's_sign": {"agree": 2, "disagree": 0}, "on_each_pair's_order": {"agree": 1, "disagree": 0}}, "HSE06-D3(BJ) against r²SCAN+rVV10": {"on_each_member's_sign": {"agree": 2, "disagree": 0}, "on_each_pair's_order": {"agree": 1, "disagree": 0}, "mean_difference": -0.005, "mean_absolute_difference_as_percent_of_the_mean_size": 0.8, "mean_absolute_difference_in_changes_between_members_as_percent_of_their_mean_size": 4.1}, "rev-vdW-DF2 against r²SCAN+rVV10": {"on_each_member's_sign": {"agree": 2, "disagree": 0}, "on_each_pair's_order": {"agree": 1, "disagree": 0}, "mean_difference": -0.46, "mean_absolute_difference_as_percent_of_the_mean_size": 23.5, "mean_absolute_difference_in_changes_between_members_as_percent_of_their_mean_size": 2.7}, "RPBE against r²SCAN+rVV10": {"on_each_member's_sign": {"agree": 2, "disagree": 0}, "on_each_pair's_order": {"agree": 1, "disagree": 0}, "mean_difference": -0.655, "mean_absolute_difference_as_percent_of_the_mean_size": 33.4, "mean_absolute_difference_in_changes_between_members_as_percent_of_their_mean_size": 20.3}}}]}